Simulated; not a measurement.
{"formula": "Ca2YSbO6", "space_group": "R3", "property": "Bader charges", "method": {"name": "r²SCAN, with Bader's analysis of the density", "program": "our DFT code", "known_error": "In our tests on over 100 crystals, our DFT code's and VASP's mean charges of an element differed by 0.01 e in the median, and by about 0.3 e at most, in perchlorates, where our DFT code's match a calculation with all the electrons."}, "notes": ["A Bader charge is not an oxidation state: in a salt it's usually smaller, and in an alloy it also counts how the atoms share the space.", "Our own script averages the atoms' charges, and gives any maximum of the density on a bond between two like atoms of a non-metal or metalloid to those atoms.", "The values leave out spin–orbit coupling.", "The remaining notes are on the crystal's structure and ground state.", "The gap in r²SCAN is typically 20 to 30% too narrow, by our tests."], "values": {"mean_charges_e": {"Ca": 1.6, "Y": 2.23, "Sb": 3.05, "O": -1.41}, "mean_basin_volumes_Å3": {"Ca": 12.3, "Y": 12.2, "Sb": 9.0, "O": 14.8}}, "structure": {"cell": {"a": 5.688, "c": 14.411}, "sites": [["Ca", "3a", 0, 0, 0], ["Ca", "3a", 0, 0, 0.4979], ["Y", "3a", 0, 0, 0.2253], ["Sb", "3a", 0, 0, 0.7195], ["O", "9b", 0.0085, 0.4051, 0.4576], ["O", "9b", 0.0816, 0.711, 0.2993]], "relaxed_in": "r²SCAN", "starting_structure": "a calculated one from the Alexandria database"}, "ground_state": {"method": "r²SCAN", "program": "our DFT code", "energy_above_hull_meV_per_atom": 22, "magnetic_order": "none"}, "notes_on_the_results": {"notes": ["The remaining notes are on the crystal's structure and ground state.", "The crystal lies 22 meV per atom above another structure of this formula, one from our own calculations in space group P2_1/c."]}, "run_times": {"this_property": ["Our DFT code, r²SCAN single point with Bader charges (10 atoms, 7×7×7 k-mesh): 14 s on 4 vCPUs (AMD EPYC)."]}}